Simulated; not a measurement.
{"formula": "YSc2Cu9", "space_group": "R-3m", "property": "plasma frequency and Fermi velocity", "method": {"name": "r²SCAN", "program": "The DFT code and BoltzTraP2 26.3.1", "known_error": "In our tests on 28 metals, its plasma frequencies missed the measured ones by 13% in the median and were mostly too high, most of all in the magnets Fe and FeSn, at 1.7 and 2.6 times the measured."}, "notes": ["BoltzTraP2 interpolated the bands from 826 irreducible k-points. The sums over the Fermi surface are at 300 K, without spin–orbit coupling. The plasma frequency is Drude's, unscreened. All electrons are taken to have one mean free path λ, which isn't calculated. Correlations that make electrons heavier are left out."], "values": {"plasma_frequency_eV": 4.45, "rms_fermi_velocity_1e5_m_per_s": 4.27, "resistivity_times_mean_free_path_1e-16_ohm_m2": 11.2, "lowest_plasma_frequency_eV": 4.43, "highest_plasma_frequency_eV": 4.5, "resistivity_times_mean_free_path_along_best_axis_1e-16_ohm_m2": 10.8, "resistivity_times_mean_free_path_along_worst_axis_1e-16_ohm_m2": 11.5}, "structure": {"cell": {"a": 4.995, "c": 24.331}, "sites": [["Y", "3a", 0, 0, 0], ["Sc", "6c", 0, 0, 0.1443], ["Cu", "3b", 0, 0, 0.5], ["Cu", "6c", 0, 0, 0.3327], ["Cu", "18h", 0.166, 0.834, 0.249]], "relaxed_in": "r²SCAN", "starting_structure": "a calculated one from the Alexandria database"}, "ground_state": {"method": "r²SCAN", "program": "dft", "energy_above_hull_meV_per_atom": 10, "magnetic_order": "none"}, "notes_on_the_results": {"notes": ["The plasma frequency is 4.43 eV in the ab plane and 4.50 along c, with a root mean square of 4.45. On their own k-mesh, these sums have 0.61 states per eV and atom at the Fermi level.", "The resistivity times λ is 11.5 × 10⁻¹⁶ Ω m² in the ab plane and 10.8 along c, with a harmonic mean of 11.2."]}, "run_times": {"this_property": ["r²SCAN single point with band energies (12 atoms, 256 k-points, bands at 58 k-points): 33 s on 4 vCPUs (Intel Xeon).", "r²SCAN single point with band energies, 7 runs (12 atoms, 256 k-points): from 10 s (bands at 132 k-points) to 25 s (bands at 320 k-points) on 16 vCPUs, summing to 2.1 min.", "BoltzTraP2, band interpolation and Boltzmann transport, 4 runs (12 atoms, 9 bands): from 4 s (58 irreducible k-points) to 9 s (826 irreducible k-points) on 4 vCPUs (Intel Xeon), summing to 23 s.", "Together these used 37 vCPU-minutes."]}}